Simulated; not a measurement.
{"formula": "Ag5Au5Al2", "space_group": "C2/m", "property": "orbital make-up of the electronic states", "method": {"name": "r²SCAN, with Löwdin's projections of the states", "program": "our DFT code", "known_error": "In our tests on 61 crystals, our DFT code and VASP agreed within 0.05 eV on a centre and 1 point on a share nine times in ten, but another choice of orbitals often changes a share by 10 to 60% of itself, and typically moves a centre by 0.1 eV, or by 0.3 for an early metal's d and 0.7 for a metal's p."}, "notes": ["Our DFT code projects the states on free atoms' orbitals, made orthogonal by Löwdin's method, and our own script averages over energy, so counts and shares are approximate.", "A shell's centre is the mean energy of the middle 80% of its filled states, over all its element's atoms, and its marks are the means around their 10% and 90% points. Its count includes its share of the bonds, so a formally empty shell has one too.", "Energies are from the Fermi level, and states are counted down to −12 eV, or −17 for Al 3p. A shell may have gaps between its marks, so its centre is a mean and needn't be a level. Weight in a distant band can pull a mark far out, and the centre too.", "Densities of states are of both spins, and are converged to about 5%, except beside narrow peaks and in dips. Those at the Fermi level are averaged over about 0.1 eV, so beside a steep edge they take in its tail.", "These states are calculated without spin–orbit coupling, which would split Au 5d."], "caution": "Some of these results are doubtful; see the notes after them.", "structure": {"cell": {"a": 13.337, "b": 4.476, "c": 8.174, "beta": 122.76}, "sites": [["Ag", "2a", 0, 0, 0], ["Ag", "4i", 0.0891, 0, 0.7561], ["Ag", "4i", 0.1761, 0, 0.5003], ["Au", "2d", 0, 0.5, 0.5], ["Au", "4i", 0.2543, 0, 0.2084], ["Au", "4i", 0.4293, 0, 0.759], ["Al", "4i", 0.3404, 0, 0.981]], "relaxed_in": "r²SCAN", "starting_structure": "a calculated one from the Alexandria database"}, "values": {"filled_shells": {"Ag 4d": {"electrons_per_atom": 9.8, "centre_eV": -4.82, "lower_mark_eV": -6.4, "upper_mark_eV": -3.4}, "Au 5d": {"electrons_per_atom": 9.7, "centre_eV": -4.92, "lower_mark_eV": -6.5, "upper_mark_eV": -3.1}, "Al 3p": {"electrons_per_atom": 2.5, "centre_eV": -4.27, "lower_mark_eV": -7.6, "upper_mark_eV": -0.6}}, "states_at_the_fermi_level_per_eV_per_atom": 0.27, "mean_states_per_eV_per_atom_in_ranges_from_the_fermi_level": {"−1.5 to 0 eV": 0.27, "−0.3 to 0 eV": 0.26, "0 to 0.3 eV": 0.26, "0 to 1.5 eV": 0.24}, "shares_at_the_fermi_level_percent": {"Al 3p": 24, "Au 5d": 12, "Ag 4d": 7, "the rest": 57}, "states_at_the_fermi_level_per_eV_per_atom_of_its_element": {"Ag 4d": 0.046, "Au 5d": 0.076, "Al 3p": 0.39}}, "ground_state": {"method": "r²SCAN", "program": "our DFT code", "energy_above_hull_meV_per_atom": 36, "magnetic_order": "none"}, "notes_on_the_results": {"notes": ["Within 1.5 eV of the Fermi level the density of states, per eV and atom and averaged over about 0.1 eV, is highest (0.30) at −0.90 eV. Within 1.5 eV of the Fermi level it is lowest (0.22) at +1.15 eV.", "The rest of the states lies in shells that aren't named, such as most elements' outer s, or in no orbital, as between the atoms. At the Fermi level it is so large that the named shells are a poor description. Most metals' empty p shells aren't projected on, so their neighbours' counts and shares take in part of that weight."]}, "run_times": {"this_property": ["Our DFT code, r²SCAN single point with density of states (12 atoms, 9×9×9 k-mesh, 17×17×17 k-mesh for the density of states): 2.1 min on 16 vCPUs (AMD EPYC)."]}}